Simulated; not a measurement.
{"formula": "Mg4RuGa5", "space_group": "I4mm", "property": "Mössbauer parameters", "of": {"nucleus": "99Ru"}, "method": {"name": "r²SCAN", "program": "dft", "known_error": "In our tests its isomer shifts missed 11 measured ones by 0.06 mm/s on average, of a range of 1.9."}, "notes": ["The parameters are for atoms at rest. Velocities are for the γ ray of 89.4 keV. The coupling is eQVzz, for the excited level's tabulated quadrupole moment Q of +231 mb (Stone, IAEA, INDC(NDS)-0833, 2021).", "The isomer shift is against Ru metal, from the density at the nucleus by a straight line that is fitted to the measured shifts of 11 sites. Four of those are complex ions, which we calculated in salts of our own choice. We haven't compared this nucleus's calculated couplings with measured ones."], "values": {"sites": {"Ru": {"isomer_shift_mm_per_s": -0.31, "quadrupole_coupling_mm_per_s": -0.29, "Vzz_1e21_V_per_m2": -3.68, "asymmetry": 0, "Vzz_axis": "along c (towards a neighbouring Ga)"}}}, "structure": {"cell": {"a": 9.071, "c": 4.655}, "sites": [["Mg", "8d", 0.2989, 0, 0], ["Ru", "2a", 0, 0, 0.272], ["Ga", "2a", 0, 0, 0.7776], ["Ga", "8c", 0.1868, 0.1868, 0.4469]], "relaxed_in": "r²SCAN", "starting_structure": "a calculated one from the Alexandria database"}, "ground_state": {"method": "r²SCAN", "program": "dft", "energy_above_hull_meV_per_atom": 105, "magnetic_order": "none"}, "notes_on_the_results": {"notes": ["By Löwdin's projections, Ru's d orbitals hold 7.73 electrons, and dxy + dx²−y² − (dxz + dyz)/2 − dz² is +0.05, with z along the axis of Vzz. These counts move charge from anions to cations, so they compare only between sites with like neighbours, and to about 0.03 electron. A positive imbalance makes Vzz more positive, but uneven p orbitals, which aren't counted, often outweigh it."]}, "run_times": {"this_property": ["r²SCAN single point with electric field gradients, 2 runs (10 atoms): 23 s (1,029 k-points) and 49 s (2,187 k-points) on 16 vCPUs (Intel Xeon).", "r²SCAN single point (10 atoms, 648 k-points): 93 s on 4 vCPUs (Intel Xeon).", "Together these used 25 vCPU-minutes."]}}